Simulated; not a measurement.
{"material": "amorphous Ca₀.₇Al₀.₃O₀.₉₉N₀.₁₁ on GaN", "family": "amorphous insulators on GaN and silicon carbide", "design": {"channel": "GaN", "host": "Ca", "guest": "Al", "share": 0.3, "nitrogen": 0.1}, "what": "one periodic stack of amorphous Ca₀.₇Al₀.₃O₀.₉₉N₀.₁₁ and GaN(0001), with two interfaces", "formula": "Al18Ca42Ga120H18N128O66", "method": "Quenched from the melt with the learned potential PET-MAD, and partly relaxed in r²SCAN with the channel's inner planes held. The barriers use this stack's line-up, HSE06 edges for the channel, and dielectric-dependent PBE0 edges for the vibrating glass. The channel is two mirrored halves, whose backs are capped with hydrogen and face each other across a gap.", "check_against_measurements": {"summary": "Barriers for holes were compared with 18 photoemission values from three groups, mostly of simple oxides on GaN. A change of insulator within one group's values was 0.63 eV off, against 1.03 eV for predicting no change, but among the metal oxides alone it was hardly better than predicting no change. Barriers for electrons failed the same check (1.6 eV off, no better than no change), and oxynitrides, the interface's own dipole and the other properties are unchecked.", "properties": {"barrier for holes": {"bar": "missed, with an error in a change of 0.63 eV, where 0.5 was allowed and predicting no change gives 1.03", "least_change_taken_as_resolved": "0.65 eV"}}, "failed": {"barrier for electrons": "an error in a change of 1.63 eV, against a bar of 0.50 and 1.60 for predicting no change"}}, "known_limit": "Against 12 measured cases on GaN and SiC, ten of this method's conduction edges were within about 0.8 eV, as often high as low. MgO's was about 3 eV too low, and that of an oxide of Al and Ti 1.5 eV too high. So a change in the barrier for electrons between insulators was no better than predicting none.", "caveats": ["By our own rule, a cell is partly crystallised if its cations' strongest Bragg peak is over half a perfect crystal's. Glassy ones have 0.15 to 0.4 of it, and some lie between.", "The hybrid's gaps of these glasses can miss those of real films by about 2 eV either way. Silica's is 9.9 eV against a measured 8.9 (Afanas'ev and Stesmans, 2000), and MgO's barriers on GaN are 2.3 eV for holes and 0.1 for electrons, against a measured 1.2 and 2.8 (Supardan and colleagues, 2019)."], "quench_ps": 13.8, "partly_crystallised": false, "strongest_bragg_peak_of_the_cations": 0.323, "barriers_ev": {"electrons": 1.329, "holes": 0.152}, "r2scan_gap_at_one_k_point_ev": 0.436, "largest_force_left_ev_angstrom": 0.106, "structure_from_learned_potential": {"lattice_angstrom": [[9.567, 5.524, 0.0], [-9.567, 5.524, 0.0], [0.0, 0.0, 51.202]], "sites_fractional": [["Ga", 0.0061, 0.5104, 0.5487], ["Ga", 0.1686, 0.8377, 0.5479], ["Ga", 0.0027, 0.0048, 0.5484], ["Ga", 0.174, 0.3413, 0.55], ["Ga", 0.3499, 0.6789, 0.5539], ["Ga", 0.3394, 0.1723, 0.5415], ["Ga", 0.504, 0.5081, 0.5496], ["Ga", 0.6738, 0.8372, 0.5468], ["Ga", 0.5062, 0.0041, 0.5469], ["Ga", 0.6904, 0.3356, 0.5488], ["Ga", 0.8281, 0.6598, 0.5517], ["Ga", 0.8344, 0.1644, 0.5365], ["N", 0.1782, 0.6731, 0.5371], ["N", 0.3384, 0.0045, 0.535], ["N", 0.1724, 0.1737, 0.5355], ["N", 0.3367, 0.5073, 0.5369], ["N", 0.5053, 0.8374, 0.5353], ["N", 0.5126, 0.3382, 0.538], ["N", 0.6688, 0.6684, 0.5354], ["N", 0.8391, 0.0004, 0.5331], ["N", 0.6683, 0.1667, 0.5329], ["N", 0.8409, 0.5049, 0.5347], ["N", 0.9984, 0.834, 0.5365], ["N", 0.003, 0.3362, 0.536], ["Ga", 0.1698, 0.6678, 0.4985], ["Ga", 0.3332, 0.9984, 0.4964], ["Ga", 0.1653, 0.1675, 0.4968], ["Ga", 0.3346, 0.5027, 0.4986], ["Ga", 0.4994, 0.8319, 0.4976], ["Ga", 0.504, 0.3369, 0.4975], ["Ga", 0.6677, 0.6665, 0.4977], ["Ga", 0.8335, 0.9963, 0.4953], ["Ga", 0.6636, 0.1668, 0.4953], ["Ga", 0.8349, 0.5019, 0.4974], ["Ga", 0.9985, 0.8318, 0.4983], ["Ga", 0.0043, 0.3381, 0.4966], ["N", 0.0, 0.5, 0.4848], ["N", 0.1667, 0.8333, 0.4848], ["N", 0.0, 0.0, 0.4848], ["N", 0.1667, 0.3333, 0.4848], ["N", 0.3333, 0.6667, 0.4848], ["N", 0.3333, 0.1667, 0.4848], ["N", 0.5, 0.5, 0.4848], ["N", 0.6667, 0.8333, 0.4848], ["N", 0.5, 0.0, 0.4848], ["N", 0.6667, 0.3333, 0.4848], ["N", 0.8333, 0.6667, 0.4848], ["N", 0.8333, 0.1667, 0.4848], ["Ga", 0.0, 0.5, 0.4465], ["Ga", 0.1667, 0.8333, 0.4465], ["Ga", 0.0, 0.0, 0.4465], ["Ga", 0.1667, 0.3333, 0.4465], ["Ga", 0.3333, 0.6667, 0.4465], ["Ga", 0.3333, 0.1667, 0.4465], ["Ga", 0.5, 0.5, 0.4465], ["Ga", 0.6667, 0.8333, 0.4465], ["Ga", 0.5, 0.0, 0.4465], ["Ga", 0.6667, 0.3333, 0.4465], ["Ga", 0.8333, 0.6667, 0.4465], ["Ga", 0.8333, 0.1667, 0.4465], ["N", 0.1667, 0.6667, 0.434], ["N", 0.3333, 1.0, 0.434], ["N", 0.1667, 0.1667, 0.434], ["N", 0.3333, 0.5, 0.434], ["N", 0.5, 0.8333, 0.434], ["N", 0.5, 0.3333, 0.434], ["N", 0.6667, 0.6667, 0.434], ["N", 0.8333, 1.0, 0.434], ["N", 0.6667, 0.1667, 0.434], ["N", 0.8333, 0.5, 0.434], ["N", 0.0, 0.8333, 0.434], ["N", 1.0, 0.3333, 0.434], ["Ga", 0.1667, 0.6667, 0.3958], ["Ga", 0.3333, 1.0, 0.3958], ["Ga", 0.1667, 0.1667, 0.3958], ["Ga", 0.3333, 0.5, 0.3958], ["Ga", 0.5, 0.8333, 0.3958], ["Ga", 0.5, 0.3333, 0.3958], ["Ga", 0.6667, 0.6667, 0.3958], ["Ga", 0.8333, 1.0, 0.3958], ["Ga", 0.6667, 0.1667, 0.3958], ["Ga", 0.8333, 0.5, 0.3958], ["Ga", 0.0, 0.8333, 0.3958], ["Ga", 1.0, 0.3333, 0.3958], ["N", 0.0, 0.5, 0.3833], ["N", 0.1667, 0.8333, 0.3833], ["N", 0.0, 0.0, 0.3833], ["N", 0.1667, 0.3333, 0.3833], ["N", 0.3333, 0.6667, 0.3833], ["N", 0.3333, 0.1667, 0.3833], ["N", 0.5, 0.5, 0.3833], ["N", 0.6667, 0.8333, 0.3833], ["N", 0.5, 0.0, 0.3833], ["N", 0.6667, 0.3333, 0.3833], ["N", 0.8333, 0.6667, 0.3833], ["N", 0.8333, 0.1667, 0.3833], ["Ga", 0.0, 0.5, 0.3451], ["Ga", 0.1667, 0.8333, 0.3451], ["Ga", 0.0, 0.0, 0.3451], ["Ga", 0.1667, 0.3333, 0.3451], ["Ga", 0.3333, 0.6667, 0.3451], ["Ga", 0.3333, 0.1667, 0.3451], ["Ga", 0.5, 0.5, 0.3451], ["Ga", 0.6667, 0.8333, 0.3451], ["Ga", 0.5, 0.0, 0.3451], ["Ga", 0.6667, 0.3333, 0.3451], ["Ga", 0.8333, 0.6667, 0.3451], ["Ga", 0.8333, 0.1667, 0.3451], ["N", 0.1667, 0.6667, 0.3326], ["N", 0.3333, 1.0, 0.3326], ["N", 0.1667, 0.1667, 0.3326], ["N", 0.3333, 0.5, 0.3326], ["N", 0.5, 0.8333, 0.3326], ["N", 0.5, 0.3333, 0.3326], ["N", 0.6667, 0.6667, 0.3326], ["N", 0.8333, 1.0, 0.3326], ["N", 0.6667, 0.1667, 0.3326], ["N", 0.8333, 0.5, 0.3326], ["N", 0.0, 0.8333, 0.3326], ["N", 1.0, 0.3333, 0.3326], ["H", 0.3333, 1.0, 0.3127], ["H", 0.1667, 0.1667, 0.3127], ["H", 0.3333, 0.5, 0.3127], ["H", 0.5, 0.8333, 0.3127], ["H", 0.6667, 0.6667, 0.3127], ["H", 0.6667, 0.1667, 0.3127], ["H", 0.8333, 0.5, 0.3127], ["H", 0.0, 0.8333, 0.3127], ["H", 1.0, 0.3333, 0.3127], ["Ga", 1.0, 0.4981, 0.0016], ["Ga", 0.1591, 0.8267, 0.9969], ["Ga", 0.9963, 0.9979, 0.0007], ["Ga", 0.1671, 0.3356, 0.9975], ["Ga", 0.3388, 0.6771, 0.9978], ["Ga", 0.3275, 0.1608, 0.9976], ["Ga", 0.498, 0.496, 0.0011], ["Ga", 0.6662, 0.8241, 0.9998], ["Ga", 0.5011, 0.9957, 0.0063], ["Ga", 0.6571, 0.3273, 0.9971], ["Ga", 0.8344, 0.6627, 0.0021], ["Ga", 0.831, 0.163, 0.9983], ["N", 0.1675, 0.6677, 0.0122], ["N", 0.3303, 0.9945, 0.0108], ["N", 0.1655, 0.1671, 0.0116], ["N", 0.3337, 0.5049, 0.0115], ["N", 0.5066, 0.8321, 0.0138], ["N", 0.4922, 0.3249, 0.012], ["N", 0.6667, 0.6621, 0.0133], ["N", 0.8277, 0.9953, 0.0119], ["N", 0.6663, 0.1659, 0.0124], ["N", 0.8277, 0.4918, 0.0125], ["N", 0.9992, 0.832, 0.0131], ["N", 0.9981, 0.3289, 0.0118], ["Ga", 0.1675, 0.6676, 0.0502], ["Ga", 0.3307, 0.9994, 0.0505], ["Ga", 0.1671, 0.1678, 0.05], ["Ga", 0.3328, 0.5006, 0.0499], ["Ga", 0.5007, 0.8311, 0.0517], ["Ga", 0.4991, 0.3316, 0.0502], ["Ga", 0.6667, 0.6662, 0.0512], ["Ga", 0.8324, 0.9995, 0.0503], ["Ga", 0.6689, 0.1689, 0.0509], ["Ga", 0.8322, 0.4983, 0.0506], ["Ga", 0.0005, 0.8334, 0.0508], ["Ga", 0.0004, 0.3324, 0.0502], ["N", 0.0, 0.5, 0.0632], ["N", 0.1667, 0.8333, 0.0632], ["N", 0.0, 0.0, 0.0632], ["N", 0.1667, 0.3333, 0.0632], ["N", 0.3333, 0.6667, 0.0632], ["N", 0.3333, 0.1667, 0.0632], ["N", 0.5, 0.5, 0.0632], ["N", 0.6667, 0.8333, 0.0632], ["N", 0.5, 0.0, 0.0632], ["N", 0.6667, 0.3333, 0.0632], ["N", 0.8333, 0.6667, 0.0632], ["N", 0.8333, 0.1667, 0.0632], ["Ga", 0.0, 0.5, 0.1014], ["Ga", 0.1667, 0.8333, 0.1014], ["Ga", 0.0, 0.0, 0.1014], ["Ga", 0.1667, 0.3333, 0.1014], ["Ga", 0.3333, 0.6667, 0.1014], ["Ga", 0.3333, 0.1667, 0.1014], ["Ga", 0.5, 0.5, 0.1014], ["Ga", 0.6667, 0.8333, 0.1014], ["Ga", 0.5, 0.0, 0.1014], ["Ga", 0.6667, 0.3333, 0.1014], ["Ga", 0.8333, 0.6667, 0.1014], ["Ga", 0.8333, 0.1667, 0.1014], ["N", 0.1667, 0.6667, 0.114], ["N", 0.3333, 1.0, 0.114], ["N", 0.1667, 0.1667, 0.114], ["N", 0.3333, 0.5, 0.114], ["N", 0.5, 0.8333, 0.114], ["N", 0.5, 0.3333, 0.114], ["N", 0.6667, 0.6667, 0.114], ["N", 0.8333, 1.0, 0.114], ["N", 0.6667, 0.1667, 0.114], ["N", 0.8333, 0.5, 0.114], ["N", 0.0, 0.8333, 0.114], ["N", 1.0, 0.3333, 0.114], ["Ga", 0.1667, 0.6667, 0.1522], ["Ga", 0.3333, 1.0, 0.1522], ["Ga", 0.1667, 0.1667, 0.1522], ["Ga", 0.3333, 0.5, 0.1522], ["Ga", 0.5, 0.8333, 0.1522], ["Ga", 0.5, 0.3333, 0.1522], ["Ga", 0.6667, 0.6667, 0.1522], ["Ga", 0.8333, 1.0, 0.1522], ["Ga", 0.6667, 0.1667, 0.1522], ["Ga", 0.8333, 0.5, 0.1522], ["Ga", 0.0, 0.8333, 0.1522], ["Ga", 1.0, 0.3333, 0.1522], ["N", 0.0, 0.5, 0.1647], ["N", 0.1667, 0.8333, 0.1647], ["N", 0.0, 0.0, 0.1647], ["N", 0.1667, 0.3333, 0.1647], ["N", 0.3333, 0.6667, 0.1647], ["N", 0.3333, 0.1667, 0.1647], ["N", 0.5, 0.5, 0.1647], ["N", 0.6667, 0.8333, 0.1647], ["N", 0.5, 0.0, 0.1647], ["N", 0.6667, 0.3333, 0.1647], ["N", 0.8333, 0.6667, 0.1647], ["N", 0.8333, 0.1667, 0.1647], ["Ga", 0.0, 0.5, 0.2029], ["Ga", 0.1667, 0.8333, 0.2029], ["Ga", 0.0, 0.0, 0.2029], ["Ga", 0.1667, 0.3333, 0.2029], ["Ga", 0.3333, 0.6667, 0.2029], ["Ga", 0.3333, 0.1667, 0.2029], ["Ga", 0.5, 0.5, 0.2029], ["Ga", 0.6667, 0.8333, 0.2029], ["Ga", 0.5, 0.0, 0.2029], ["Ga", 0.6667, 0.3333, 0.2029], ["Ga", 0.8333, 0.6667, 0.2029], ["Ga", 0.8333, 0.1667, 0.2029], ["N", 0.1667, 0.6667, 0.2154], ["N", 0.3333, 1.0, 0.2154], ["N", 0.1667, 0.1667, 0.2154], ["N", 0.3333, 0.5, 0.2154], ["N", 0.5, 0.8333, 0.2154], ["N", 0.5, 0.3333, 0.2154], ["N", 0.6667, 0.6667, 0.2154], ["N", 0.8333, 1.0, 0.2154], ["N", 0.6667, 0.1667, 0.2154], ["N", 0.8333, 0.5, 0.2154], ["N", 0.0, 0.8333, 0.2154], ["N", 1.0, 0.3333, 0.2154], ["H", 0.3333, 1.0, 0.2353], ["H", 0.1667, 0.1667, 0.2353], ["H", 0.3333, 0.5, 0.2353], ["H", 0.5, 0.8333, 0.2353], ["H", 0.6667, 0.6667, 0.2353], ["H", 0.6667, 0.1667, 0.2353], ["H", 0.8333, 0.5, 0.2353], ["H", 0.0, 0.8333, 0.2353], ["H", 1.0, 0.3333, 0.2353], ["O", 0.0033, 0.5156, 0.9652], ["Ca", 0.4629, 0.6037, 0.7687], ["Ca", 0.6895, 0.5904, 0.6679], ["O", 0.064, 0.8449, 0.864], ["O", 0.494, 0.5915, 0.6495], ["O", 0.8193, 0.1553, 0.9625], ["O", 0.6966, 0.6227, 0.9168], ["O", 0.8282, 0.5142, 0.7318], ["Ca", 0.5505, 0.9468, 0.7794], ["N", 0.9598, 0.296, 0.7926], ["O", 0.1864, 0.3626, 0.962], ["Ca", 0.0038, 0.744, 0.7193], ["Ca", 0.2847, 0.0683, 0.771], ["O", 0.3473, 0.5839, 0.726], ["Ca", 0.1094, 0.1134, 0.6819], ["O", 0.944, 0.5844, 0.9186], ["O", 0.2585, 0.5308, 0.7876], ["Ca", 0.8427, 0.9955, 0.6438], ["N", 0.1306, 0.8279, 0.9598], ["Ca", 0.5841, 0.1089, 0.7267], ["Al", 0.4416, 0.2629, 0.7136], ["O", 0.6922, 0.8715, 0.5819], ["N", 0.7103, 0.1719, 0.7651], ["Ca", 0.7476, 0.9131, 0.7217], ["O", 0.9119, 0.7733, 0.8165], ["Ca", 0.7073, 0.4451, 0.8917], ["O", 0.4099, 0.5868, 0.9235], ["Al", 0.7698, 0.224, 0.8008], ["Ca", 0.3547, 0.353, 0.942], ["Ca", 0.2039, 0.5491, 0.9429], ["O", 0.4121, 0.0222, 0.6492], ["Ca", 0.3603, 0.7292, 0.8218], ["Ca", 0.8602, 0.5124, 0.6155], ["O", 0.6601, 0.0719, 0.8196], ["O", 0.0588, 0.7317, 0.6341], ["Al", 0.7755, 0.429, 0.7006], ["Ca", 0.1287, 0.4805, 0.7486], ["Ca", 0.5044, 0.9561, 0.8814], ["O", 0.067, 0.8463, 0.7605], ["O", 0.1951, 0.7134, 0.7365], ["Ca", 0.9227, 0.2761, 0.5914], ["Ca", 0.8965, 0.5488, 0.8213], ["O", 0.1784, 0.8587, 0.5831], ["O", 0.4909, 0.5018, 0.585], ["O", 0.7147, 0.3451, 0.8098], ["Ca", 0.3297, 0.4729, 0.6876], ["O", 0.8881, 0.5682, 0.6801], ["N", 0.3347, 0.7892, 0.6862], ["Al", 0.6773, 0.6266, 0.9507], ["O", 0.365, 0.2053, 0.6112], ["Ca", 0.8172, 0.9898, 0.9406], ["O", 0.0435, 0.5847, 0.7826], ["Al", 0.1254, 0.9892, 0.95], ["N", 0.6006, 0.425, 0.7027], ["O", 0.5682, 0.7753, 0.7974], ["Ca", 0.1748, 0.7184, 0.8715], ["Al", 0.3574, 0.7491, 0.7203], ["O", 0.339, 0.916, 0.8488], ["O", 0.6384, 0.3009, 0.9621], ["Ca", 0.6537, 0.6886, 0.6081], ["O", 0.4202, 0.1087, 0.6968], ["O", 0.464, 0.2186, 0.7455], ["O", 0.5267, 0.0185, 0.5825], ["Ca", 0.67, 0.1733, 0.6493], ["O", 0.7832, 0.7355, 0.7121], ["Al", 0.325, 0.9474, 0.6795], ["O", 0.8331, 0.7756, 0.6436], ["Al", 0.0954, 0.4751, 0.8026], ["N", 0.3934, 0.7173, 0.5915], ["O", 0.6475, 0.3658, 0.6396], ["O", 0.304, 0.8663, 0.7861], ["O", 0.7664, 0.2641, 0.695], ["Ca", 0.106, 0.6243, 0.6709], ["O", 0.3057, 0.8735, 0.9038], ["Al", 0.0129, 0.8335, 0.6537], ["O", 0.1292, 0.8869, 0.682], ["O", 0.0082, 0.5014, 0.5843], ["Ca", 0.3614, 0.934, 0.9446], ["Al", 0.9196, 0.2472, 0.7002], ["Ca", 0.4213, 0.2481, 0.6545], ["Al", 0.6977, 0.5707, 0.7276], ["Ca", 0.8227, 0.3346, 0.9448], ["O", 0.624, 0.9407, 0.6288], ["O", 0.1537, 0.3383, 0.5854], ["O", 0.5277, 0.4968, 0.9657], ["O", 0.2014, 0.3017, 0.649], ["O", 0.66, 0.779, 0.9615], ["O", 0.1023, 0.998, 0.9163], ["Ca", 0.9846, 0.84, 0.6006], ["Ca", 0.1758, 0.6741, 0.6042], ["O", 0.826, 0.5881, 0.8606], ["O", 0.5982, 0.8819, 0.9182], ["O", 0.322, 0.1259, 0.811], ["O", 0.8328, 0.6498, 0.9649], ["O", 0.654, 0.5831, 0.7596], ["Ca", 0.9307, 0.7816, 0.9025], ["Ca", 0.1798, 0.9107, 0.8225], ["Ca", 0.2667, 0.0302, 0.8844], ["O", 0.4982, 0.7778, 0.8576], ["O", 0.5226, 0.8807, 0.7333], ["O", 0.7291, 0.3121, 0.5828], ["Al", 0.5026, 0.7471, 0.9419], ["Al", 0.0783, 0.359, 0.6497], ["Ca", 0.5699, 0.3623, 0.5979], ["O", 0.2996, 0.2696, 0.7003], ["O", 0.9142, 0.2428, 0.6348], ["Al", 0.8832, 0.1763, 0.7627], ["O", 0.9695, 0.2636, 0.7328], ["O", 0.173, 0.5336, 0.6379], ["O", 0.9857, 0.9934, 0.9649], ["Al", 0.1531, 0.7498, 0.7684], ["O", 0.062, 0.3871, 0.6834], ["O", 0.8533, 0.0009, 0.7593], ["Al", 0.9857, 0.6539, 0.951], ["Ca", 0.4413, 0.7653, 0.6499], ["Ca", 0.3301, 0.49, 0.6128], ["O", 0.9964, 0.0277, 0.583], ["Ca", 0.6717, 0.37, 0.7677], ["Al", 0.8903, 0.7639, 0.8505], ["Ca", 0.6904, 0.8896, 0.8334], ["O", 0.7947, 0.8265, 0.867], ["Ca", 0.1554, 0.1711, 0.6107], ["O", 0.8812, 0.0799, 0.6874], ["O", 0.1178, 0.5712, 0.8326], ["Al", 0.5571, 0.8894, 0.596], ["Ca", 0.5807, 0.705, 0.8895], ["Ca", 0.3549, 0.0066, 0.6077], ["Ca", 0.8477, 0.807, 0.777], ["N", 0.8028, 0.6331, 0.5875], ["Ca", 0.512, 0.1621, 0.8341], ["N", 0.373, 0.7495, 0.9633], ["O", 0.0644, 0.0038, 0.6416], ["O", 0.2946, 0.1296, 0.9609], ["O", 0.5324, 0.2086, 0.8798]]}, "structure_after_r2scan": {"lattice_angstrom": [[9.567, 5.524, 0.0], [-9.567, 5.524, 0.0], [0.0, 0.0, 51.202]], "sites_fractional": [["Ga", 0.0034, 0.5088, 0.5491], ["Ga", 0.1658, 0.836, 0.5485], ["Ga", 0.0012, 0.0044, 0.5487], ["Ga", 0.1714, 0.3399, 0.5506], ["Ga", 0.3466, 0.6779, 0.5546], ["Ga", 0.3371, 0.1711, 0.5422], ["Ga", 0.5005, 0.5074, 0.5501], ["Ga", 0.6715, 0.8366, 0.5475], ["Ga", 0.5041, 0.0027, 0.5473], ["Ga", 0.6877, 0.3343, 0.5491], ["Ga", 0.8235, 0.6567, 0.5523], ["Ga", 0.8321, 0.1635, 0.537], ["N", 0.1755, 0.6718, 0.5373], ["N", 0.3362, 0.0031, 0.5353], ["N", 0.1707, 0.1733, 0.5357], ["N", 0.3337, 0.506, 0.5371], ["N", 0.5032, 0.8363, 0.5356], ["N", 0.5105, 0.3377, 0.5381], ["N", 0.666, 0.6678, 0.5356], ["N", 0.8368, 0.9994, 0.5334], ["N", 0.666, 0.1654, 0.5331], ["N", 0.8387, 0.5037, 0.5349], ["N", 0.9966, 0.8333, 0.5367], ["N", 0.0009, 0.3353, 0.5361], ["Ga", 0.1696, 0.6677, 0.4988], ["Ga", 0.3329, 0.9984, 0.4968], ["Ga", 0.1653, 0.1677, 0.4971], ["Ga", 0.3342, 0.5027, 0.4989], ["Ga", 0.4991, 0.8317, 0.4979], ["Ga", 0.5037, 0.3368, 0.4978], ["Ga", 0.6674, 0.6664, 0.498], ["Ga", 0.8332, 0.996, 0.4957], ["Ga", 0.6634, 0.1666, 0.4955], ["Ga", 0.8349, 0.5021, 0.4976], ["Ga", 0.9982, 0.8316, 0.4986], ["Ga", 0.0042, 0.338, 0.4969], ["N", 0.0, 0.5, 0.4848], ["N", 0.1667, 0.8333, 0.4848], ["N", 0.0, 0.0, 0.4848], ["N", 0.1667, 0.3333, 0.4848], ["N", 0.3333, 0.6667, 0.4848], ["N", 0.3333, 0.1667, 0.4848], ["N", 0.5, 0.5, 0.4848], ["N", 0.6667, 0.8333, 0.4848], ["N", 0.5, 0.0, 0.4848], ["N", 0.6667, 0.3333, 0.4848], ["N", 0.8333, 0.6667, 0.4848], ["N", 0.8333, 0.1667, 0.4848], ["Ga", 0.0, 0.5, 0.4465], ["Ga", 0.1667, 0.8333, 0.4465], ["Ga", 0.0, 0.0, 0.4465], ["Ga", 0.1667, 0.3333, 0.4465], ["Ga", 0.3333, 0.6667, 0.4465], ["Ga", 0.3333, 0.1667, 0.4465], ["Ga", 0.5, 0.5, 0.4465], ["Ga", 0.6667, 0.8333, 0.4465], ["Ga", 0.5, 0.0, 0.4465], ["Ga", 0.6667, 0.3333, 0.4465], ["Ga", 0.8333, 0.6667, 0.4465], ["Ga", 0.8333, 0.1667, 0.4465], ["N", 0.1667, 0.6667, 0.434], ["N", 0.3333, 1.0, 0.434], ["N", 0.1667, 0.1667, 0.434], ["N", 0.3333, 0.5, 0.434], ["N", 0.5, 0.8333, 0.434], ["N", 0.5, 0.3333, 0.434], ["N", 0.6667, 0.6667, 0.434], ["N", 0.8333, 1.0, 0.434], ["N", 0.6667, 0.1667, 0.434], ["N", 0.8333, 0.5, 0.434], ["N", 0.0, 0.8333, 0.434], ["N", 1.0, 0.3333, 0.434], ["Ga", 0.1667, 0.6667, 0.3958], ["Ga", 0.3333, 1.0, 0.3958], ["Ga", 0.1667, 0.1667, 0.3958], ["Ga", 0.3333, 0.5, 0.3958], ["Ga", 0.5, 0.8333, 0.3958], ["Ga", 0.5, 0.3333, 0.3958], ["Ga", 0.6667, 0.6667, 0.3958], ["Ga", 0.8333, 1.0, 0.3958], ["Ga", 0.6667, 0.1667, 0.3958], ["Ga", 0.8333, 0.5, 0.3958], ["Ga", 0.0, 0.8333, 0.3958], ["Ga", 1.0, 0.3333, 0.3958], ["N", 0.0, 0.5, 0.3833], ["N", 0.1667, 0.8333, 0.3833], ["N", 0.0, 0.0, 0.3833], ["N", 0.1667, 0.3333, 0.3833], ["N", 0.3333, 0.6667, 0.3833], ["N", 0.3333, 0.1667, 0.3833], ["N", 0.5, 0.5, 0.3833], ["N", 0.6667, 0.8333, 0.3833], ["N", 0.5, 0.0, 0.3833], ["N", 0.6667, 0.3333, 0.3833], ["N", 0.8333, 0.6667, 0.3833], ["N", 0.8333, 0.1667, 0.3833], ["Ga", 0.0, 0.5, 0.3451], ["Ga", 0.1667, 0.8333, 0.3451], ["Ga", 0.0, 0.0, 0.3451], ["Ga", 0.1667, 0.3333, 0.3451], ["Ga", 0.3333, 0.6667, 0.3451], ["Ga", 0.3333, 0.1667, 0.3451], ["Ga", 0.5, 0.5, 0.3451], ["Ga", 0.6667, 0.8333, 0.3451], ["Ga", 0.5, 0.0, 0.3451], ["Ga", 0.6667, 0.3333, 0.3451], ["Ga", 0.8333, 0.6667, 0.3451], ["Ga", 0.8333, 0.1667, 0.3451], ["N", 0.1667, 0.6667, 0.3326], ["N", 0.3333, 1.0, 0.3326], ["N", 0.1667, 0.1667, 0.3326], ["N", 0.3333, 0.5, 0.3326], ["N", 0.5, 0.8333, 0.3326], ["N", 0.5, 0.3333, 0.3326], ["N", 0.6667, 0.6667, 0.3326], ["N", 0.8333, 1.0, 0.3326], ["N", 0.6667, 0.1667, 0.3326], ["N", 0.8333, 0.5, 0.3326], ["N", 0.0, 0.8333, 0.3326], ["N", 1.0, 0.3333, 0.3326], ["H", 0.3333, 1.0, 0.3127], ["H", 0.1667, 0.1667, 0.3127], ["H", 0.3333, 0.5, 0.3127], ["H", 0.5, 0.8333, 0.3127], ["H", 0.6667, 0.6667, 0.3127], ["H", 0.6667, 0.1667, 0.3127], ["H", 0.8333, 0.5, 0.3127], ["H", 0.0, 0.8333, 0.3127], ["H", 1.0, 0.3333, 0.3127], ["Ga", 0.999, 0.4992, 0.0016], ["Ga", 0.1597, 0.8286, 0.9975], ["Ga", 0.9954, 0.999, 0.001], ["Ga", 0.1659, 0.3375, 0.9975], ["Ga", 0.3378, 0.6777, 0.9977], ["Ga", 0.3262, 0.1619, 0.9974], ["Ga", 0.4974, 0.4958, 0.0013], ["Ga", 0.6654, 0.8241, 0.9996], ["Ga", 0.5002, 0.9953, 0.0057], ["Ga", 0.6575, 0.3281, 0.9976], ["Ga", 0.8343, 0.664, 0.0014], ["Ga", 0.8303, 0.1635, 0.9981], ["N", 0.167, 0.6683, 0.0124], ["N", 0.3306, 0.9964, 0.011], ["N", 0.1649, 0.1688, 0.0117], ["N", 0.3336, 0.5055, 0.0116], ["N", 0.5066, 0.8324, 0.0137], ["N", 0.4918, 0.3248, 0.0122], ["N", 0.6669, 0.6626, 0.013], ["N", 0.8264, 0.9956, 0.012], ["N", 0.6657, 0.1657, 0.0124], ["N", 0.8276, 0.494, 0.0126], ["N", 0.998, 0.8325, 0.0132], ["N", 0.997, 0.3299, 0.0118], ["Ga", 0.1674, 0.6675, 0.0502], ["Ga", 0.331, 0.9997, 0.0504], ["Ga", 0.1672, 0.1681, 0.0499], ["Ga", 0.3327, 0.5007, 0.0498], ["Ga", 0.5008, 0.8314, 0.0515], ["Ga", 0.4988, 0.3315, 0.0501], ["Ga", 0.667, 0.6664, 0.051], ["Ga", 0.832, 0.9995, 0.0503], ["Ga", 0.6685, 0.1686, 0.0507], ["Ga", 0.8322, 0.4988, 0.0505], ["Ga", 0.9999, 0.8331, 0.0507], ["Ga", 0.0002, 0.3325, 0.0501], ["N", 0.0, 0.5, 0.0632], ["N", 0.1667, 0.8333, 0.0632], ["N", 0.0, 0.0, 0.0632], ["N", 0.1667, 0.3333, 0.0632], ["N", 0.3333, 0.6667, 0.0632], ["N", 0.3333, 0.1667, 0.0632], ["N", 0.5, 0.5, 0.0632], ["N", 0.6667, 0.8333, 0.0632], ["N", 0.5, 0.0, 0.0632], ["N", 0.6667, 0.3333, 0.0632], ["N", 0.8333, 0.6667, 0.0632], ["N", 0.8333, 0.1667, 0.0632], ["Ga", 0.0, 0.5, 0.1014], ["Ga", 0.1667, 0.8333, 0.1014], ["Ga", 0.0, 0.0, 0.1014], ["Ga", 0.1667, 0.3333, 0.1014], ["Ga", 0.3333, 0.6667, 0.1014], ["Ga", 0.3333, 0.1667, 0.1014], ["Ga", 0.5, 0.5, 0.1014], ["Ga", 0.6667, 0.8333, 0.1014], ["Ga", 0.5, 0.0, 0.1014], ["Ga", 0.6667, 0.3333, 0.1014], ["Ga", 0.8333, 0.6667, 0.1014], ["Ga", 0.8333, 0.1667, 0.1014], ["N", 0.1667, 0.6667, 0.114], ["N", 0.3333, 1.0, 0.114], ["N", 0.1667, 0.1667, 0.114], ["N", 0.3333, 0.5, 0.114], ["N", 0.5, 0.8333, 0.114], ["N", 0.5, 0.3333, 0.114], ["N", 0.6667, 0.6667, 0.114], ["N", 0.8333, 1.0, 0.114], ["N", 0.6667, 0.1667, 0.114], ["N", 0.8333, 0.5, 0.114], ["N", 0.0, 0.8333, 0.114], ["N", 1.0, 0.3333, 0.114], ["Ga", 0.1667, 0.6667, 0.1522], ["Ga", 0.3333, 1.0, 0.1522], ["Ga", 0.1667, 0.1667, 0.1522], ["Ga", 0.3333, 0.5, 0.1522], ["Ga", 0.5, 0.8333, 0.1522], ["Ga", 0.5, 0.3333, 0.1522], ["Ga", 0.6667, 0.6667, 0.1522], ["Ga", 0.8333, 1.0, 0.1522], ["Ga", 0.6667, 0.1667, 0.1522], ["Ga", 0.8333, 0.5, 0.1522], ["Ga", 0.0, 0.8333, 0.1522], ["Ga", 1.0, 0.3333, 0.1522], ["N", 0.0, 0.5, 0.1647], ["N", 0.1667, 0.8333, 0.1647], ["N", 0.0, 0.0, 0.1647], ["N", 0.1667, 0.3333, 0.1647], ["N", 0.3333, 0.6667, 0.1647], ["N", 0.3333, 0.1667, 0.1647], ["N", 0.5, 0.5, 0.1647], ["N", 0.6667, 0.8333, 0.1647], ["N", 0.5, 0.0, 0.1647], ["N", 0.6667, 0.3333, 0.1647], ["N", 0.8333, 0.6667, 0.1647], ["N", 0.8333, 0.1667, 0.1647], ["Ga", 0.0, 0.5, 0.2029], ["Ga", 0.1667, 0.8333, 0.2029], ["Ga", 0.0, 0.0, 0.2029], ["Ga", 0.1667, 0.3333, 0.2029], ["Ga", 0.3333, 0.6667, 0.2029], ["Ga", 0.3333, 0.1667, 0.2029], ["Ga", 0.5, 0.5, 0.2029], ["Ga", 0.6667, 0.8333, 0.2029], ["Ga", 0.5, 0.0, 0.2029], ["Ga", 0.6667, 0.3333, 0.2029], ["Ga", 0.8333, 0.6667, 0.2029], ["Ga", 0.8333, 0.1667, 0.2029], ["N", 0.1667, 0.6667, 0.2154], ["N", 0.3333, 1.0, 0.2154], ["N", 0.1667, 0.1667, 0.2154], ["N", 0.3333, 0.5, 0.2154], ["N", 0.5, 0.8333, 0.2154], ["N", 0.5, 0.3333, 0.2154], ["N", 0.6667, 0.6667, 0.2154], ["N", 0.8333, 1.0, 0.2154], ["N", 0.6667, 0.1667, 0.2154], ["N", 0.8333, 0.5, 0.2154], ["N", 0.0, 0.8333, 0.2154], ["N", 1.0, 0.3333, 0.2154], ["H", 0.3333, 1.0, 0.2353], ["H", 0.1667, 0.1667, 0.2353], ["H", 0.3333, 0.5, 0.2353], ["H", 0.5, 0.8333, 0.2353], ["H", 0.6667, 0.6667, 0.2353], ["H", 0.6667, 0.1667, 0.2353], ["H", 0.8333, 0.5, 0.2353], ["H", 0.0, 0.8333, 0.2353], ["H", 1.0, 0.3333, 0.2353], ["O", 0.0012, 0.5187, 0.9655], ["Ca", 0.4299, 0.5846, 0.7697], ["Ca", 0.6733, 0.5975, 0.6699], ["O", 0.0356, 0.8295, 0.8642], ["O", 0.4843, 0.5934, 0.6495], ["O", 0.8175, 0.1554, 0.9624], ["O", 0.6801, 0.6048, 0.9165], ["O", 0.7883, 0.4938, 0.7314], ["Ca", 0.5164, 0.9292, 0.7796], ["N", 0.9245, 0.279, 0.7939], ["O", 0.1841, 0.371, 0.9623], ["Ca", 0.969, 0.7241, 0.7194], ["Ca", 0.2512, 0.0529, 0.7707], ["O", 0.3226, 0.5751, 0.7268], ["Ca", 0.0949, 0.1043, 0.6839], ["O", 0.9713, 0.6025, 0.9179], ["O", 0.2252, 0.5156, 0.7882], ["Ca", 0.8305, 0.9899, 0.6446], ["N", 0.1312, 0.8328, 0.9609], ["Ca", 0.5534, 0.0988, 0.7274], ["Al", 0.4063, 0.2515, 0.7151], ["O", 0.6849, 0.8686, 0.5827], ["N", 0.6733, 0.1556, 0.7663], ["Ca", 0.7176, 0.9026, 0.7225], ["O", 0.8805, 0.7581, 0.8167], ["Ca", 0.6538, 0.4205, 0.8877], ["O", 0.4056, 0.5871, 0.9245], ["Al", 0.735, 0.2062, 0.802], ["Ca", 0.3483, 0.3566, 0.9417], ["Ca", 0.2001, 0.5568, 0.9417], ["O", 0.3981, 0.0128, 0.65], ["Ca", 0.3288, 0.71, 0.8226], ["Ca", 0.8495, 0.5064, 0.6162], ["O", 0.6269, 0.0547, 0.8214], ["O", 0.0438, 0.7244, 0.6347], ["Al", 0.7415, 0.4132, 0.6997], ["Ca", 0.1012, 0.4646, 0.7486], ["Ca", 0.4772, 0.9386, 0.879], ["O", 0.0325, 0.8285, 0.7603], ["O", 0.1617, 0.6952, 0.7363], ["Ca", 0.9172, 0.2734, 0.5918], ["Ca", 0.8641, 0.5316, 0.8213], ["O", 0.1728, 0.8551, 0.5838], ["O", 0.4836, 0.4993, 0.5854], ["O", 0.6786, 0.3271, 0.8112], ["Ca", 0.3167, 0.4634, 0.6896], ["O", 0.8624, 0.5562, 0.6808], ["N", 0.3135, 0.7815, 0.6867], ["Al", 0.6712, 0.6198, 0.9503], ["O", 0.3547, 0.2019, 0.6116], ["Ca", 0.8158, 0.9898, 0.94], ["O", 0.0097, 0.5693, 0.7829], ["Al", 0.1191, 0.9888, 0.95], ["N", 0.5633, 0.41, 0.7014], ["O", 0.535, 0.7574, 0.7978], ["Ca", 0.1394, 0.698, 0.8732], ["Al", 0.3296, 0.7382, 0.7208], ["O", 0.3073, 0.8955, 0.8489], ["O", 0.6441, 0.305, 0.9627], ["Ca", 0.6458, 0.6856, 0.6089], ["O", 0.379, 0.1006, 0.6964], ["O", 0.4365, 0.2068, 0.7462], ["O", 0.5213, 0.0159, 0.5829], ["Ca", 0.6592, 0.1635, 0.6493], ["O", 0.7454, 0.7176, 0.7122], ["Al", 0.3003, 0.937, 0.6796], ["O", 0.8197, 0.7711, 0.6442], ["Al", 0.0614, 0.4581, 0.8029], ["N", 0.3847, 0.7138, 0.5923], ["O", 0.6379, 0.3536, 0.6391], ["O", 0.27, 0.8489, 0.786], ["O", 0.7371, 0.2497, 0.6945], ["Ca", 0.0836, 0.6127, 0.6721], ["O", 0.2874, 0.861, 0.9036], ["Al", 0.9977, 0.8272, 0.6538], ["O", 0.1036, 0.8717, 0.6827], ["O", 0.0017, 0.4982, 0.5847], ["Ca", 0.3556, 0.9322, 0.9431], ["Al", 0.893, 0.2359, 0.7005], ["Ca", 0.417, 0.2437, 0.6551], ["Al", 0.6602, 0.5515, 0.7277], ["Ca", 0.8235, 0.3366, 0.9442], ["O", 0.6126, 0.9361, 0.6296], ["O", 0.1488, 0.3366, 0.5859], ["O", 0.5237, 0.4925, 0.9661], ["O", 0.1947, 0.2982, 0.6514], ["O", 0.6569, 0.776, 0.9613], ["O", 0.0817, 0.9852, 0.9168], ["Ca", 0.9788, 0.8379, 0.6008], ["Ca", 0.1657, 0.6698, 0.6054], ["O", 0.7972, 0.5743, 0.8609], ["O", 0.5919, 0.8812, 0.9183], ["O", 0.2861, 0.103, 0.8108], ["O", 0.8321, 0.6509, 0.9639], ["O", 0.6206, 0.5651, 0.7599], ["Ca", 0.9114, 0.7668, 0.9025], ["Ca", 0.1475, 0.8877, 0.8221], ["Ca", 0.2414, 0.0146, 0.8834], ["O", 0.4735, 0.7598, 0.8577], ["O", 0.4923, 0.8712, 0.7342], ["O", 0.7226, 0.3102, 0.5831], ["Al", 0.5003, 0.749, 0.9422], ["Al", 0.068, 0.3518, 0.651], ["Ca", 0.5603, 0.3574, 0.598], ["O", 0.2593, 0.2622, 0.7076], ["O", 0.9091, 0.2329, 0.6348], ["Al", 0.8477, 0.1635, 0.7636], ["O", 0.9329, 0.2507, 0.7336], ["O", 0.1592, 0.5259, 0.6389], ["O", 0.9812, 0.9943, 0.9655], ["Al", 0.1198, 0.7329, 0.7682], ["O", 0.0373, 0.3765, 0.6841], ["O", 0.818, 0.9868, 0.7603], ["Al", 0.9906, 0.6603, 0.9507], ["Ca", 0.4255, 0.7632, 0.6509], ["Ca", 0.3227, 0.4897, 0.6138], ["O", 0.993, 0.0267, 0.5832], ["Ca", 0.6427, 0.3559, 0.7685], ["Al", 0.8627, 0.7507, 0.8507], ["Ca", 0.6635, 0.8735, 0.8326], ["O", 0.7714, 0.8171, 0.8671], ["Ca", 0.1447, 0.1693, 0.6125], ["O", 0.8602, 0.07, 0.6879], ["O", 0.084, 0.5538, 0.8333], ["Al", 0.5487, 0.8853, 0.5966], ["Ca", 0.5657, 0.7003, 0.8896], ["Ca", 0.3496, 0.0056, 0.608], ["Ca", 0.8171, 0.7931, 0.7771], ["N", 0.7963, 0.6309, 0.5879], ["Ca", 0.4753, 0.1441, 0.8331], ["N", 0.3725, 0.7542, 0.9639], ["O", 0.0524, 0.9987, 0.6424], ["O", 0.2882, 0.1331, 0.9609], ["O", 0.4886, 0.194, 0.8786]]}, "definitions": "The barrier for holes is the channel's valence edge less the insulator's, and that for electrons is the insulator's conduction edge less the channel's. By our own rule, the glass's valence edge passes over one filled level for every 20 anions, which in oxides usually puts it 0.2 to 0.7 eV under the highest, and with nitrogen can put it further. Its conduction edge passes over up to as many empty levels that are spread over fewer than ten atoms.", "run_times": ["r²SCAN and HSE06 on the channel's crystal (4 atoms): 11 s on 16 vCPUs (Intel Xeon).", "melt, quench and vibrations of the glass with PET-MAD, 6 runs (113 atoms): 2,043 to 2,479 s each on 4 vCPUs (AMD EPYC).", "r²SCAN relaxation of the glass in the DFT code, 6 runs (113 atoms): 117 to 490 s each on 16 vCPUs (Intel Xeon).", "levels of the glass in the DFT code, once with HSE06 and twice with dielectric-dependent PBE0, 6 runs (113 atoms): 355 to 992 s each on 16 vCPUs (Intel Xeon).", "melt and quench of the insulator on the channel with PET-MAD, 10 runs (302 atoms): 998 to 2,071 s each on 16 vCPUs (AMD EPYC, Intel Xeon).", "r²SCAN relaxation of the stack in the DFT code, 10 runs (392 atoms): 447 to 1,604 s each on 16 vCPUs (Intel Xeon)."]}